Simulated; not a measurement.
{"formula": "RhIr2", "space_group": "P4/mmm", "property": "plasma frequency and Fermi velocity", "method": {"name": "r²SCAN", "program": "The DFT code and BoltzTraP2 26.3.1", "known_error": "In our tests on 28 metals, its plasma frequencies missed the measured ones by 13% in the median and were mostly too high, most of all in the magnets Fe and FeSn, at 1.7 and 2.6 times the measured."}, "notes": ["BoltzTraP2 interpolated the bands from 1467 irreducible k-points. The sums over the Fermi surface are at 300 K, without spin–orbit coupling. The plasma frequency is Drude's, unscreened. All electrons are taken to have one mean free path λ, which isn't calculated. Correlations that make electrons heavier are left out."], "caution": "The crystal's structure or ground state is in some doubt; see the notes after the results.", "values": {"plasma_frequency_eV": 9.2, "rms_fermi_velocity_1e5_m_per_s": 6.85, "resistivity_times_mean_free_path_1e-16_ohm_m2": 4.18, "lowest_plasma_frequency_eV": 8.5, "highest_plasma_frequency_eV": 9.54, "resistivity_times_mean_free_path_along_best_axis_1e-16_ohm_m2": 3.89, "resistivity_times_mean_free_path_along_worst_axis_1e-16_ohm_m2": 4.92}, "structure": {"cell": {"a": 2.707, "c": 11.491}, "sites": [["Rh", "2g", 0, 0, 0.3344], ["Ir", "1a", 0, 0, 0], ["Ir", "1d", 0.5, 0.5, 0.5], ["Ir", "2h", 0.5, 0.5, 0.1663]], "relaxed_in": "r²SCAN", "starting_structure": "a calculated one from the Alexandria database"}, "ground_state": {"method": "r²SCAN", "program": "dft", "energy_above_hull_meV_per_atom": 13, "magnetic_order": "none"}, "notes_on_the_results": {"notes": ["The plasma frequency is 9.54 eV in the ab plane and 8.50 along c, with a root mean square of 9.20. On their own k-mesh, these sums have 0.97 states per eV and atom at the Fermi level.", "The resistivity times λ is 3.89 × 10⁻¹⁶ Ω m² in the ab plane and 4.92 along c, with a harmonic mean of 4.18.", "The remaining notes are on the crystal's structure and ground state.", "The crystal lies 13 meV per atom above another structure of this formula, one from Alexandria in space group Immm."]}, "run_times": {"this_property": ["r²SCAN single point with band energies, 5 runs (6 atoms, 512 k-points): from 13 s to 26 s (both of those: bands at 320 k-points) on 4 vCPUs, summing to 98 s.", "r²SCAN single point with band energies, 3 runs (6 atoms, 512 k-points): from 4 s (bands at 588 k-points) to 9 s (bands at 734 k-points) on 16 vCPUs, summing to 18 s.", "BoltzTraP2, band interpolation and Boltzmann transport, 4 runs (6 atoms, 14 bands): from 18 s (98 irreducible k-points) to 34 s (1,467 irreducible k-points) on 4 vCPUs (Intel Xeon), summing to 98 s.", "Together these used 18 vCPU-minutes."]}}